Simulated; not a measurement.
{"formula": "SiO2", "space_group": "P3_221", "property": "point defect", "of": {"defect": "interstitial C"}, "method": {"name": "r²SCAN supercell at one k-point, searched from several starting structures in PBEsol, corrected for its size, and set against HSE06's band edges", "program": "VASP 6.6.1, with our DFT code for the band edges and the permittivity, and pydefect 0.10.1 for the correction", "known_error": "This sort of defect wasn't checked systematically, but donors' levels deeper than 0.1 eV were 0.4 eV from measured ones on average, and anion vacancies' 0.6 eV; formation energies were 0.5 eV off for Schottky and Frenkel pairs, nearly all in halides, and a like calculation of neutral oxygen vacancies was 0.8 eV off."}, "notes": ["Charges from +4 to −2 were calculated, in a supercell of 72 atoms whose images lie 9.8 Å apart. There, at one mean-value k-point, away from Γ, VASP relaxed 34 defect structures with PBEsol, and then, with r²SCAN, the best at each charge that the defect held. A relaxation stops, often at its first step in the second functional, once it is predicted to gain under 4 meV more in the first or 8 meV in the second, and that gain is counted. One that runs out of steps may have up to 50 meV left. The size correction (after Kumagai and Oba) uses a static permittivity of 4.4 to 4.6 by axis.", "Each charge's spin was chosen at a k-point that splits degenerate levels, and in PBEsol unless another came close there, so a higher one may be the true one. Only its likeliest places were calculated, so a lower one may have been missed. Only the nearest neighbours are listed, so longer bonds may be left out.", "The remaining notes are on the crystal's structure and ground state.", "The gap in r²SCAN is typically 20 to 30% too narrow, by our tests."], "caution": "Some of these results are doubtful; see the notes after them.", "structure": {"cell": {"a": 4.923, "c": 5.418}, "sites": [["Si", "3a", 0.4693, 0, "2/3"], ["O", "6c", 0.1448, 0.7315, 0.5483]], "relaxed_in": "r²SCAN", "starting_structure": "a measured one from the Crystallography Open Database"}, "values": {"stable_charges": null, "transition_levels": null, "formation_energy_with_fermi_level_at_valence_band_top_eV": null, "formation_energy_with_fermi_level_in_mid_gap_eV": null}, "ground_state": {"method": "r²SCAN", "program": "our DFT code", "energy_above_hull_meV_per_atom": 0, "magnetic_order": "none"}, "notes_on_the_results": {"notes": ["The band edges are HSE06's, by our DFT code, 7.8 eV apart. Aligned by the mean electrostatic potential, HSE06's valence-band top lies 0.88 eV below r²SCAN's, and its conduction-band bottom 0.30 eV above r²SCAN's, whose gap is 6.60 eV with the supercell's settings. Unless it is said below, a deep level stays put while those edges move, so its depth changes by that edge's shift.", "The defect's levels aren't settled, since at a charge of +4 the whole cell rearranged. Started from the same rearrangement, the perfect supercell gains nothing that matters in PBEsol, so the rearrangement is the defect's own, and reaches too far for this cell.", "The study goes on without counting those runs of the defect, so none of the numbers below is settled. As the Fermi level rises through the gap, the defect's charge goes from +2 to 0, then −1, then −2. (+2/0) lies 2.88 eV above the valence-band top and 4.90 eV below the conduction-band bottom. It takes more than one electron at once (negative U), and there the charge +1 lies 0.25 eV higher. (0/−1) lies 5.47 eV above the valence-band top and 2.31 eV below the conduction-band bottom. (−1/−2) lies 6.93 eV above the valence-band top and 0.85 eV below the conduction-band bottom.", "At a charge of +2, it has 1 O at 1.12 Å, and one Si atom has moved 1.4 Å away from it. At a charge of 0, it has 1 O at 1.23 Å, and one O atom has moved 1.4 Å away from it. At a charge of −1, with one unpaired electron and 86% of the atoms' spin on one C and one O, it has 1 O at 1.33 Å, and one O atom has moved 1.6 Å away from it. At a charge of −2, it has 1 O at 1.43 Å, and one O atom has moved 1.8 Å off its site.", "Formation energy, not settled: 5.09 eV with the Fermi level in mid-gap (−0.66 eV at the valence-band top and 1.93 eV at the conduction-band bottom), under the conditions of growth that favour the defect most, with a chemical potential, counted from the element at 0 K, of 0.00 eV for C, in equilibrium with elemental C. Where the energy is below zero, the defect would form until it had moved the Fermi level.", "At a charge of +2 the defect can capture an electron from the conduction-band bottom, which frees 4.65 eV. Its luminescence isn't settled, since its levels aren't, so these numbers are only for information. The atoms then move, by 8.8 amu^½ Å in mass-weighted distance, and give 2.13 eV to phonons, so the emission peaks at 2.52 eV. Of that relaxation, 0.13 eV is the correction for the cell's size, mostly for the ions' polarisation beyond it. The motion and its forces are only those within the cell. By the forces that set off that motion, the phonons' mean energy is 126 meV, and so the Huang–Rhys factor is 17. That makes the band 1.22 eV wide at half its height in the cold, and 1.23 eV at 300 K. The two states' parabolas cross 0.74 eV up, which is the classical barrier to capture without light. Any error in HSE06's gap passes into these energies. This capture is at the level (+2/+1), 3.13 eV above the valence-band top and 4.65 eV below the conduction-band bottom. That isn't among the levels above, since the state at a charge of +1 misses being stable by 0.25 eV where it comes nearest. In that state, with one unpaired electron and 53% of the atoms' spin on one O, it has 1 O at 1.17 Å, and one O atom has moved 1.3 Å away from it.", "At a charge of +4 at least one starting structure didn't settle, or rearranged the whole cell, and is left out.", "These further numbers aren't settled. Another state at a charge of +4 isn't counted, since the whole cell rearranged. If it is counted, then by r²SCAN's own states, at +4, +3, +2, +1, 0, −1 and −2, the uncounted state at a charge of +4 misses being stable by 0.29 eV.", "No functional gave this defect settled charges or levels, so there are none to compare.", "Across a series of dopants between the atoms in this crystal, r²SCAN and HSE06 agree on the trend of the levels that both give as values. Among 7 dopants, 26 pairs of those levels have the same charges and lie at least 5% of the gap apart in some functional, and both put 26 of these pairs in the same order. That leaves out any level that one of them doesn't settle, on which they may agree less. On whether a dopant can turn positive, negative, both or neither anywhere in the gap, they agree for 8 of the 8 whose stable charges both give. DD-RSH-CAM has too few of those levels to be compared."]}, "run_times": {"this_property": ["Our DFT code, r²SCAN single point (9 atoms, 5×5×5 k-mesh): 3 s on 4 vCPUs (AMD EPYC).", "Our DFT code, HSE06 single point with band energies (9 atoms, 4×4×4 k-mesh, bands at 3 k-points): 11 s on 16 vCPUs (AMD EPYC).", "Our DFT code, r²SCAN single point with band energies (9 atoms, 180 k-points, bands at 4 k-points): 4 s on 4 vCPUs (AMD EPYC).", "Our DFT code, r²SCAN DFPT Γ-point phonons, permittivity and Born charges with their ground state (9 atoms, 5×5×5 k-mesh, further k-points of its own for the field's response): 11 s on 16 vCPUs (AMD EPYC).", "pydefect, finite-size charge corrections, 38 runs: 1 to 4 s each on 4 vCPUs, summing to 1.7 min.", "Its runs, timed or not, include those on the perfect crystal, and any on an element, but not those behind its hull of competing phases."]}}